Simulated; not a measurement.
{"formula": "Au5Si", "space_group": "P1", "property": "Bader charges", "method": {"name": "r²SCAN, with Bader's analysis of the density", "program": "our DFT code", "known_error": "In our tests on over 100 crystals, our DFT code's and VASP's mean charges of an element differed by 0.01 e in the median, and by about 0.3 e at most, in perchlorates, where our DFT code's match a calculation with all the electrons."}, "notes": ["Sites are numbered by element in the order of the structure's list, and are given only where an element's atoms differ by 0.05 e or more.", "A Bader charge is not an oxidation state: in a salt it's usually smaller, and in an alloy it also counts how the atoms share the space.", "Our own script averages the atoms' charges, and gives any maximum of the density on a bond between two like atoms of a non-metal or metalloid to those atoms.", "Electrons between the atoms, as in an electride, count as an atom's unless the density has a maximum there.", "The values leave out spin–orbit coupling."], "structure": {"cell": {"a": 4.881, "b": 5.032, "c": 5.466, "alpha": 62.2, "beta": 84.56, "gamma": 70.17}, "sites": [["Au", "1a", 0, 0, 0], ["Au", "1a", 0.0128, 0.6282, 0.5904], ["Au", "1a", 0.3622, 0.2642, 0.1109], ["Au", "1a", 0.5212, 0.104, 0.6558], ["Au", "1a", 0.6447, 0.6161, 0.1954], ["Si", "1a", 0.0335, 0.1393, 0.4956]], "relaxed_in": "r²SCAN", "starting_structure": "a calculated one from the Alexandria database"}, "values": {"mean_charges_e": {"Au": -0.23, "Si": 1.14}, "charges_of_unlike_sites_e": {"Au1": -0.17, "Au2": -0.32, "Au3": -0.17, "Au4": -0.21, "Au5": -0.27}, "mean_basin_volumes_Å3": {"Au": 20.2, "Si": 10.5}}, "ground_state": {"method": "r²SCAN", "program": "our DFT code", "energy_above_hull_meV_per_atom": 51, "magnetic_order": "none"}, "run_times": {"this_property": ["Our DFT code, r²SCAN single point with Bader charges (6 atoms, 810 k-points): 26 s on 16 vCPUs (AMD EPYC)."]}}